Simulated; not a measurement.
{"formula": "Ti4Ge3Si", "space_group": "P2_1/m", "property": "lattice thermal conductivity", "of": {"temperature_K": 600}, "method": {"name": "the phonons' Boltzmann equation with three-phonon, four-phonon and isotope scattering but none by electrons, and wave-like tunnelling between branches, on forces from r²SCAN", "program": "The DFT code, phono3py 4.13 and FourPhonon 1.3, with our own scripts for the force constants", "known_error": "In our test on six metals, against the lattice's part in published calculations that have the electrons' scattering, three came within 15% and three were about 2 to 4 times too high, and four carbides and nitrides that we checked for their high values were 4 to 9 times too high."}, "notes": ["The conductivity is the ordered model's. Scattering by disorder is left out, so the disordered alloy's may be several times lower, above all where it mixes unlike masses.", "The conductivity is a mean over directions, for the perfect lattice as it is at 0 K, whether or not that survives to this temperature.", "The force constants were fitted to the forces in 86 randomly displaced supercells, without the long-range forces of Born charges, which need a gap.", "In r²SCAN the crystal has no gap, or one of under 0.1 eV. Heat that electrons carry, which is most of a good metal's, is left out, and so is their scattering of phonons. In our test, InAs, InSb and black phosphorus, whose calculated gaps are under 0.1 eV, came within 13% of their measured conductivities. Cu, TiC and θ-TaN came within 15% of the lattice's part in published calculations that have that scattering, but W was 4 times as high. Al was about 2 to 3.5 times as high as published even without it. TiN, HfN, TaC and NbC, which were checked for their high values, were 4 to 9 times as high as published lattice parts.", "The strongest bonds set the cubic forces' share, which says little of a loosely held atom.", "The carriers' medians are weighted by the heat that each mode carries, and that of the free path needn't be the product of the other two. These medians follow whichever modes still carry the heat, so more scattering can raise them.", "Branches are counted from the lowest at each wavevector.", "The phonons' mesh has 495 wavevectors, and a listed mode's share of the heat is that of all its equivalent wavevectors together. The modes nearest Γ also stand for the longer waves that the mesh misses, so their shares, and those of the lowest frequencies, depend on the mesh.", "Tunnelling between branches is in the conductivity, and is left out of the shares of the heat and of the medians. Tunnelling isn't calculated again for any figure in grains, with one isotope or without four-phonon scattering.", "The grains' walls are taken to scatter every phonon.", "The heat capacity and the diffusivity too are the vibrations' alone.", "The supercells' electrons are smeared by 0.2 eV, which weakens any anomaly that comes from the Fermi surface.", "Wavevectors q are in the reciprocal axes of the conventional cell."], "values": {"conductivity_W_per_m_K": 6.9, "conductivity_by_axis_W_per_m_K": {"a": 6.4, "b": 8.0, "c": 6.2}, "principal_conductivities_W_per_m_K": [6.1, 6.5, 8.0], "isotopically_pure_conductivity_W_per_m_K": 7.0, "conductivity_in_100_nm_grains_W_per_m_K": 5.1, "lattice_thermal_diffusivity_mm2_per_s": 2.7, "isochoric_heat_capacity_MJ_per_m3_K": 2.58, "heat_carriers": {"median_free_path_nm": 27, "median_speed_km_per_s": 3.3, "median_lifetime_ps": 7.0, "percent_of_heat_capacity_that_carries_half_the_heat": 1.4}, "frequency_below_which_heat_is_carried_cm-1": {"50%": 82, "90%": 213}, "percent_of_heat_by_frequency_cm-1": {"0 to 25": 3, "25 to 50": 20, "50 to 75": 19, "75 to 100": 19, "100 to 125": 14, "125 to 150": 5, "150 to 175": 4, "175 to 200": 3, "200 to 225": 4, "225 to 250": 5, "over 250": 3}, "percent_of_heat_by_branch": {"1": 20, "2": 15, "3": 20, "4": 7, "5": 9, "6": 3, "7 to 48": 25}, "modes_that_carry_the_most_heat": [{"branch": 3, "at": "q = (0, 0, 1/3)", "equivalent_wavevectors": 2, "frequency_cm-1": 50, "speed_km_per_s": 5.8, "lifetime_ps": 30, "percent_of_heat": 2.6}, {"branch": 3, "at": "q = (1/11, 1/15, 0)", "equivalent_wavevectors": 4, "frequency_cm-1": 54, "speed_km_per_s": 6.2, "lifetime_ps": 22, "percent_of_heat": 2.6}, {"branch": 3, "at": "q = (0, 1/15, 0)", "equivalent_wavevectors": 2, "frequency_cm-1": 39, "speed_km_per_s": 6.4, "lifetime_ps": 35, "percent_of_heat": 2.3}, {"branch": 3, "at": "q = (1/11, 0, 0)", "equivalent_wavevectors": 2, "frequency_cm-1": 41, "speed_km_per_s": 6.7, "lifetime_ps": 31, "percent_of_heat": 2.2}, {"branch": 1, "at": "q = (0, 1/15, 1/3)", "equivalent_wavevectors": 4, "frequency_cm-1": 33, "speed_km_per_s": 3.5, "lifetime_ps": 38, "percent_of_heat": 1.8}, {"branch": 2, "at": "q = (1/11, 0, 0)", "equivalent_wavevectors": 2, "frequency_cm-1": 22, "speed_km_per_s": 3.6, "lifetime_ps": 69, "percent_of_heat": 1.5}, {"branch": 5, "at": "q = (0, 1/15, 1/3)", "equivalent_wavevectors": 4, "frequency_cm-1": 72, "speed_km_per_s": 6.7, "lifetime_ps": 7.7, "percent_of_heat": 1.3}, {"branch": 1, "at": "q = (0, 0, 1/3)", "equivalent_wavevectors": 2, "frequency_cm-1": 30, "speed_km_per_s": 3.5, "lifetime_ps": 33, "percent_of_heat": 1.1}], "heat_capacity_weighted_anharmonic_linewidth_percent_of_frequency": 1.3, "cubic_forces_at_classical_thermal_displacements_percent_of_harmonic": 19, "four_phonon_percent_of_heat_carrying_phonons_scattering": 6, "tunnelling_percent_of_conductivity": 7}, "structure": {"cell": {"a": 5.078, "b": 3.701, "c": 13.306, "beta": 90.22}, "sites": [["Ti", "2e", 0.1244, 0.25, 0.3367], ["Ti", "2e", 0.1334, 0.25, 0.8349], ["Ti", "2e", 0.3629, 0.25, 0.5926], ["Ti", "2e", 0.3672, 0.25, 0.0892], ["Ge", "2e", 0.6518, 0.25, 0.7735], ["Ge", "2e", 0.8376, 0.25, 0.5248], ["Ge", "2e", 0.8414, 0.25, 0.0261], ["Si", "2e", 0.6491, 0.25, 0.2731]], "relaxed_in": "r²SCAN", "starting_structure": "an ordered model of a disordered alloy, made by putting other elements into a structure from the Materials Project or the Crystallography Open Database and relaxing it with the learned potential PET-OMat"}, "ground_state": {"method": "r²SCAN", "program": "dft", "energy_above_hull_meV_per_atom": 32, "magnetic_order": "none"}, "notes_on_the_results": {"notes": ["The direction of the lowest principal value lies 35° from c.", "The conductivity would be 7% higher without four-phonon scattering, and 1% lower in the relaxation-time approximation.", "Our own correction for the longest sound waves, which phono3py's mesh samples poorly, gives 10% of the conductivity.", "A separate calculation of its harmonic spectrum, by frozen waves, found no imaginary mode at its own wavevectors."]}, "run_times": {"this_property": ["Drawing of randomly displaced supercells: 2 s on 4 vCPUs (AMD EPYC).", "r²SCAN single point, 90 runs: from 20 s (48 atoms, 24 k-points) to 2.6 min (80 atoms, 48 k-points) on 16 vCPUs (AMD EPYC), summing to 73 min.", "phono3py and FourPhonon, phonon Boltzmann transport with three-phonon scattering and randomly sampled four-phonon processes, after a fit of force constants to given forces (16 atoms, 495 three-phonon q-points): 5.4 min on 16 vCPUs (Intel Xeon).", "Together these used 21 vCPU-hours."]}}